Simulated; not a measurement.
{"fragment": "H2O", "formula": "H2O", "face": "δ-Ni₂Si(100)", "about": "Part of a network of reactions for the thermal atomic layer deposition of Ni2Si on itself. The slab was cut from the crystal at rev-vdW-DF2's lattice (a = 5.016, b = 3.715, c = 7.040 Å), and is 6.9 Å thick, with its lowest 44% of atoms held and Ni outermost. In rev-vdW-DF2 it had the lowest surface energy, by only 1 to 3%, of 57 endings of 9 low-index faces that aren't polar, each in its smallest cell, at chemical potentials midway between those of the film's equilibria with its two neighbouring solids. In rev-vdW-DF2's tests of this slab with Cl, CO and an adatom, a finer k-mesh than the energies' moved an energy of adsorption by up to 0.007 eV (0.5%), a wider cell (where the site was the same) by 0.009 eV (0.7%), and more held layers by 0.07 eV (5.0%), where the percentages are of those energies' mean size. The film is taken to be this form of the crystal, though it may grow in another, or be amorphous.", "method": "Plane-wave PAW DFT. rev-vdW-DF2 made the structures and vibrations, from starts that learned potentials proposed, and r²SCAN+rVV10, optB88-vdW and RPBE are single points on those structures. optB88-vdW is close kin to rev-vdW-DF2, so their agreement shows little, and RPBE has no dispersion, so it binds large fragments too weakly. A star marks what is adsorbed. Each fragment is alone in its cell on a clean face, where a film that grows is crowded and rough. Energies are electronic, with no zero-point energy unless they say so. The slab is Ni48Si24, with its lowest 32 atoms held, in a cell of 1.05 nm² by 22.5 Å, with a dipole correction. Its k-mesh is 2×2 shifted for structures and 3×3 for energies, which are extrapolated from a Gaussian smearing of 0.2 eV. Each energy had a search for lower electronic states. rev-vdW-DF2's also tested for a magnet, and the other methods have spin only where it found one. Free molecules and solids were relaxed in rev-vdW-DF2 too, in cells and meshes of their own, and each method has one cutoff for them and the slab. Atoms count as bonded within 1.22 times the sum of their covalent radii plus 0.1 Å, and hollows of different stacking aren't told apart. Wavenumbers are with the slab held still, so by the reduced mass the stretch of a bond to one of its atoms is too low, by up to about half where that atom is much the lighter.", "search": "The learned potential PET-MAD relaxed 32 starts, which were made by docking it at random sites. It then tried 16 changes to the lowest. Another learned potential relaxed 96 more starts. DFT relaxed 2 of the proposed structures.", "known_errors": ["Against 9 binding energies of H, O and small molecules on Ru, Rh and Ir, derived from measurements, the mean absolute error was 0.33 eV (29% of the mean size) in rev-vdW-DF2, 0.49 (43%) in r²SCAN+rVV10, 0.33 (29%) in optB88-vdW and 0.29 (25%) in RPBE. In rev-vdW-DF2, all of them were too strong. RPBE's error is mostly that of NH₃ and two alkanes, which it binds too weakly or not at all. In rev-vdW-DF2, 7 differences between them of over 0.2 eV (0.61 on average) were 25% off, and 100% had the right sign. So rev-vdW-DF2 missed our pass mark (0.2 eV and 25%, with differences under 50% off and 85% right in sign). Trends between faces are barely tested. No measured case had a halogen, a precursor or a large ligand, or was on Mo or a compound.", "A random 75 early fragments were searched again, about three times as hard and from another seed. In rev-vdW-DF2 that found a state over 0.1 eV lower (3% of a mean formation energy) in 6 of them, by at most 0.8 eV. The larger ones among them had had about 50 to 65 starts on PET-MAD, where later ones have 112."], "adsorption_energy_eV": {"reaction": "H2O(g) → H2O*", "rev-vdW-DF2": -0.66, "r²SCAN+rVV10": -0.81, "optB88-vdW": -0.66, "RPBE": -0.33, "range": "0.48 eV, 78% of their mean size (0.15 eV without RPBE)", "signs": "agree"}, "desorption": {"about": "Whole, by detailed balance with an ideal gas, assuming that every collision sticks with no barrier, on 15 sites a nm². It may react sooner. The adsorbate's atoms vibrate harmonically on a rigid slab, with imaginary modes and those under 50 cm⁻¹ raised to that, which understates the entropy of what is loosely bound.", "°C": [200, 300, 400], "rev-vdW-DF2_zero_point_change_on_adsorbing_eV": 0.08, "free_energy_of_adsorption_at_10_Pa_eV": {"rev-vdW-DF2": [0.4, 0.6, 0.8], "r²SCAN+rVV10": [0.25, 0.45, 0.65], "optB88-vdW": [0.4, 0.61, 0.81], "RPBE": [0.73, 0.93, 1.13]}, "log10_rate_constant_per_s": {"rev-vdW-DF2": [8.5, 9.5, 10.2], "r²SCAN+rVV10": [6.9, 8.2, 9.1], "optB88-vdW": [8.6, 9.6, 10.2], "RPBE": [12.0, 12.4, 12.7], "range": [5.1, 4.2, 3.6], "range_without_RPBE": [1.7, 1.4, 1.1]}}, "in_rev-vdW-DF2": {"bonded": "O to 1 Ni", "bonds_to_the_slab_Å": {"O1–Ni(s)": [2.08]}, "own_bonds_Å": {"O1–H2": 0.98, "O1–H3": 0.97}, "bader_charge_e": 0.06, "bader_charges_e": {"O1": -1.09, "H2": 0.57, "H3": 0.58}, "work_function_eV": {"clean": 4.95, "with_it": 4.31}, "d_band_centre_of_the_bonded_atoms_when_clean_eV": -1.33, "largest_move_of_a_slab_atom_Å": 0.07, "wavenumbers_cm-1": "55 76 103 264 486 539 1574 3602 3696", "structure_Å": "O1 0.00 0.00 2.14; H2 -0.93 0.26 2.29; H3 0.53 0.77 2.41; Ni(s) 0.20 -0.16 0.07"}, "run_times": ["a search for a fragment's poses with the learned potential PET-MAD (75 atoms): 188 s on 16 vCPUs (AMD EPYC).", "relaxations with a learned potential, and not DFT (75 atoms): 12 s on one shared H100.", "rev-vdW-DF2 relaxation of a slab, 3 runs (72 to 75 atoms): 23 to 189 s each on 16 vCPUs (AMD EPYC).", "rev-vdW-DF2 single point on a slab, with a search for lower electronic states, 3 runs (72 to 75 atoms): 21 to 361 s each on 16 vCPUs (AMD EPYC).", "r²SCAN+rVV10 single point on a slab, with a search for lower electronic states, 2 runs (72 to 75 atoms): 89 to 166 s each on 16 vCPUs (AMD EPYC, Intel Xeon).", "optB88-vdW single point on a slab, with a search for lower electronic states, 2 runs (72 to 75 atoms): 32 to 50 s each on 16 vCPUs (AMD EPYC).", "RPBE single point on a slab, with a search for lower electronic states, 2 runs (72 to 75 atoms): 26 to 53 s each on 16 vCPUs (AMD EPYC).", "rev-vdW-DF2 force constants of an adsorbate by finite differences in the DFT code (75 atoms): 185 s on 16 vCPUs (AMD EPYC)."]}